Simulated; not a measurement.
{"formula": "BaAg2CuF6", "space_group": "P2_1/c", "property": "phonon spectrum", "method": {"name": "harmonic phonons by finite displacements in r²SCAN", "program": "Our DFT code for the forces and phonopy 4.13 for the interpolation, with our own scripts for the force constants and sums", "known_error": "In our tests of r²SCAN, 11 of 136 crystals with a measured structure had an imaginary mode, and in 7 crystals whose lowest mode was at 20i to 73i cm⁻¹, VASP's lay within 9 cm⁻¹ of it."}, "notes": ["The force constants are from frozen waves at 8 distinct wavevectors, on a superlattice that is at least 11 Å across.", "The LO–TO splitting is from Born charges and ε∞ found by perturbation theory in our DFT code with PBEsol+U, on the crystal as relaxed in PBEsol+U, with a U of 7 eV on Cu, so the longitudinal modes and the highest frequency are less sure than the rest.", "The optical frequencies at Γ are without the shift of the longitudinal modes.", "The zone's boundary is listed only where a wave doubles the cell.", "The dispersion's lines are in the reciprocal axes of the conventional cell, and run from Γ up to the wave that doubles the primitive cell. A point with * is interpolated, which is least sure for the lowest branches, and can make a real mode imaginary. At ζ = 0 the longitudinal modes have their shift for that direction.", "A negative frequency is an imaginary one.", "Wavevectors q are in the reciprocal axes of the conventional cell.", "The remaining notes are on the crystal's structure and ground state.", "r²SCAN can choose the wrong magnetic order, or give one to a crystal that really has none."], "caution": "Some of these results are doubtful; see the notes after them.", "values": {"has_imaginary_modes": true, "most_imaginary_frequency_cm-1": -53, "most_imaginary_at": "q = (1/2, 0, 0)", "highest_frequency_cm-1": 505, "optical_frequencies_at_gamma_cm-1": [-47, 23, 40, 43, 58, 65, 65, 71, 71, 78, 78, 88, 88, 88, 95, 98, 102, 102, 105, 128, 131, 132, 140, 141, 141, 144, 154, 156, 166, 167, 182, 183, 184, 193, 197, 210, 214, 231, 243, 248, 256, 263, 266, 267, 275, 276, 286, 316, 318, 323, 334, 429, 432, 471, 473, 474, 481], "highest_longitudinal_frequency_at_gamma_cm-1": 505, "frequencies_at_zone_boundary_cm-1": {"q = (1/2, 0, 0)": [-53, 34, 41, 42, 45, 49, 52, 58, 60, 61, 62, 76, 77, 79, 84, 85, 89, 99, 99, 108, 114, 132, 132, 133, 137, 139, 140, 144, 145, 151, 154, 156, 163, 175, 176, 203, 207, 210, 212, 226, 228, 232, 234, 237, 261, 265, 269, 285, 294, 302, 307, 322, 323, 334, 436, 437, 466, 468, 494, 502], "q = (0, 1/2, 1/2)": [-38, -38, 44, 44, 45, 45, 57, 57, 62, 62, 75, 75, 84, 84, 90, 90, 91, 91, 104, 104, 120, 120, 124, 124, 138, 138, 139, 139, 161, 161, 163, 163, 181, 181, 194, 194, 203, 203, 216, 216, 227, 227, 254, 254, 256, 256, 272, 272, 297, 297, 310, 310, 332, 332, 443, 443, 466, 466, 497, 497], "q = (1/2, 1/2, 1/2)": [-30, -30, 37, 37, 45, 45, 50, 50, 61, 61, 67, 67, 70, 70, 82, 82, 88, 88, 105, 105, 116, 116, 130, 130, 140, 140, 143, 143, 162, 162, 168, 168, 177, 177, 185, 185, 189, 189, 233, 233, 235, 235, 253, 253, 266, 266, 272, 272, 298, 298, 305, 305, 356, 356, 434, 434, 470, 470, 478, 478], "q = (1/2, 0, 1/2)": [-26, -26, 35, 35, 43, 43, 57, 57, 61, 61, 71, 71, 80, 80, 86, 86, 95, 95, 103, 103, 113, 113, 134, 134, 144, 144, 147, 147, 150, 150, 157, 157, 173, 173, 177, 177, 197, 197, 226, 226, 228, 228, 236, 236, 268, 268, 273, 273, 300, 300, 315, 315, 331, 331, 437, 437, 467, 467, 501, 501], "q = (1/2, 1/2, 0)": [-23, -23, 34, 34, 48, 48, 50, 50, 57, 57, 60, 60, 74, 74, 78, 78, 96, 96, 103, 103, 120, 120, 125, 125, 138, 138, 148, 148, 157, 157, 170, 170, 177, 177, 188, 188, 197, 197, 230, 230, 235, 235, 249, 249, 267, 267, 274, 274, 298, 298, 302, 302, 356, 356, 435, 435, 470, 470, 477, 477], "q = (0, 0, 1/2)": [-21, -21, 19, 19, 34, 34, 54, 54, 62, 62, 65, 65, 79, 79, 82, 82, 94, 94, 98, 98, 106, 106, 124, 124, 140, 140, 151, 151, 154, 154, 158, 158, 182, 182, 191, 191, 202, 202, 211, 211, 250, 250, 256, 256, 263, 263, 274, 274, 289, 289, 320, 320, 326, 326, 434, 434, 472, 472, 480, 480], "q = (0, 1/2, 0)": [-20, -20, 40, 40, 46, 46, 55, 55, 61, 61, 75, 75, 81, 81, 93, 93, 98, 98, 100, 100, 112, 112, 125, 125, 133, 133, 153, 153, 157, 157, 161, 161, 172, 172, 184, 184, 201, 201, 226, 226, 228, 228, 251, 251, 265, 265, 269, 269, 294, 294, 313, 313, 330, 330, 444, 444, 466, 466, 498, 498]}, "dispersion_cm-1": {"(ζ, 0, 0)": {"ζ = 0": [-47, 0, 0, 0, 25, 40, 43, 58, 65, 65, 71, 71, 78, 79, 87, 88, 90, 95, 98, 102, 102, 108, 131, 131, 140, 141, 141, 144, 144, 154, 166, 166, 167, 182, 183, 189, 197, 210, 214, 221, 231, 243, 256, 263, 263, 266, 267, 276, 286, 297, 318, 323, 330, 333, 432, 432, 471, 473, 481, 488], "ζ = 1/4*": [-49, 21, 29, 32, 40, 46, 54, 58, 60, 64, 66, 74, 77, 81, 86, 86, 90, 97, 98, 101, 106, 115, 131, 133, 137, 140, 142, 145, 149, 151, 161, 163, 164, 176, 183, 189, 210, 211, 213, 221, 230, 239, 240, 250, 262, 267, 271, 279, 292, 299, 312, 320, 331, 332, 434, 434, 468, 469, 491, 493], "ζ = 1/2": [-53, 34, 41, 42, 45, 49, 52, 58, 60, 61, 62, 76, 77, 79, 84, 85, 89, 99, 99, 108, 114, 132, 132, 133, 137, 139, 140, 144, 145, 151, 154, 156, 163, 175, 176, 203, 207, 210, 212, 226, 228, 232, 234, 237, 261, 265, 269, 285, 294, 302, 307, 322, 323, 334, 436, 437, 466, 468, 494, 502]}, "(0, ζ, 0)": {"ζ = 0": [-33, 0, 0, 0, 23, 40, 43, 58, 65, 65, 71, 72, 78, 78, 87, 88, 88, 96, 98, 102, 102, 105, 128, 131, 132, 140, 141, 144, 145, 156, 160, 166, 173, 182, 184, 188, 193, 204, 210, 214, 231, 243, 248, 263, 266, 267, 275, 276, 282, 296, 316, 318, 323, 333, 429, 463, 471, 473, 474, 500], "ζ = 1/8*": [-33, 7, 15, 22, 29, 38, 46, 58, 63, 69, 70, 75, 77, 80, 84, 87, 91, 94, 100, 101, 105, 106, 127, 128, 132, 134, 142, 147, 152, 155, 158, 168, 174, 181, 184, 188, 193, 202, 212, 216, 231, 245, 248, 257, 264, 268, 274, 277, 281, 297, 314, 320, 323, 333, 431, 460, 469, 471, 480, 500], "ζ = 1/4*": [-32, 6, 22, 30, 40, 48, 53, 58, 59, 68, 70, 78, 80, 82, 84, 88, 91, 93, 102, 105, 108, 108, 121, 127, 130, 136, 142, 149, 154, 156, 160, 169, 175, 180, 185, 186, 195, 201, 216, 219, 230, 246, 248, 251, 260, 269, 270, 277, 280, 301, 309, 322, 325, 333, 435, 455, 466, 470, 487, 501], "ζ = 1/2": [-20, -20, 40, 40, 46, 46, 55, 55, 61, 61, 75, 75, 81, 81, 93, 93, 98, 98, 100, 100, 112, 112, 125, 125, 133, 133, 153, 153, 157, 157, 161, 161, 172, 172, 184, 184, 201, 201, 226, 226, 228, 228, 251, 251, 265, 265, 269, 269, 294, 294, 313, 313, 330, 330, 444, 444, 466, 466, 498, 498]}, "(0, 0, ζ)": {"ζ = 0": [-47, 0, 0, 0, 24, 40, 43, 58, 65, 66, 71, 71, 78, 79, 87, 88, 89, 95, 98, 102, 102, 107, 128, 131, 140, 141, 141, 144, 154, 156, 162, 166, 167, 182, 183, 187, 197, 210, 214, 230, 243, 243, 256, 261, 263, 266, 267, 276, 286, 294, 318, 320, 323, 333, 432, 436, 471, 473, 479, 481], "ζ = 1/4*": [-42, 10, 12, 20, 30, 40, 41, 59, 59, 66, 68, 72, 76, 77, 86, 88, 92, 93, 98, 99, 106, 106, 122, 131, 139, 140, 142, 149, 154, 156, 161, 161, 173, 182, 185, 191, 201, 204, 210, 224, 244, 252, 255, 259, 259, 267, 270, 275, 287, 293, 319, 321, 322, 331, 432, 435, 471, 472, 479, 480], "ζ = 1/2": [-21, -21, 19, 19, 34, 34, 54, 54, 62, 62, 65, 65, 79, 79, 82, 82, 94, 94, 98, 98, 106, 106, 124, 124, 140, 140, 151, 151, 154, 154, 158, 158, 182, 182, 191, 191, 202, 202, 211, 211, 250, 250, 256, 256, 263, 263, 274, 274, 289, 289, 320, 320, 326, 326, 434, 434, 472, 472, 480, 480]}}, "density_of_states": {"bin_width_cm-1": 40, "percent_of_modes": [4, 16, 14, 14, 11, 8, 10, 6, 4, 0, 2, 5, 3], "percent_imaginary": 2.5}, "mean_frequency_cm-1": null, "zero_point_energy_meV_per_atom": null, "vibrational_entropy_J_per_K_mol_atoms": null, "isochoric_heat_capacity_J_per_K_mol_atoms": null}, "structure": {"cell": {"a": 6.012, "b": 5.912, "c": 9.976, "beta": 118.35}, "sites": [["Ag", "4e", 0.2866, 0.044, 0.7638], ["Ba", "2a", 0, 0, 0], ["Cu", "2d", 0.5, 0, 0.5], ["F", "4e", 0.1071, 0.1115, 0.278], ["F", "4e", 0.3354, 0.6885, 0.0787], ["F", "4e", 0.4197, 0.242, 0.0867]], "relaxed_in": "r²SCAN", "starting_structure": "a calculated one from the Alexandria database"}, "ground_state": {"method": "r²SCAN", "program": "our DFT code", "energy_above_hull_meV_per_atom": 81, "magnetic_order": "ferromagnetic", "kind_of_order_is_decided_in_this_method": false}, "notes_on_the_results": {"notes": ["There are imaginary modes at 8 of the 8 wavevectors that were calculated. The lowest calculated mode is 53i cm⁻¹ at q = (1/2, 0, 0). It has 54% of its kinetic energy on Ba, 31% on F and 16% on Ag. F moves furthest. So the crystal would distort at 0 K, unless zero-point motion prevents it. Heat can make such a structure stable, which harmonic phonons can't show.", "The sums over the modes don't count as values, since they need every mode to be real. With every imaginary mode, which is 2.5% of all, taken as a real one of the same size, the sums over the zone give a mean frequency of 188 cm⁻¹, a zero-point energy of 34.9 meV per atom, and at 298 K an entropy of 35.0 and a heat capacity of 22.8 J/(K·mol of atoms). The lowest gap in the spectrum runs from 356 to 429 cm⁻¹.", "The forces are those of its calculated ferromagnetic order at 0 K.", "The remaining notes are on the crystal's structure and ground state.", "The magnetic order is undecided, since the lowest states are too close to rank with confidence.", "The gap depends on the order: in r²SCAN and on the same k-points, another state, with opposed spins and no net moment, has a gap that is 0.08 eV wider.", "Without a U, the gap in r²SCAN of a compound with moments on an open d shell can be several times too narrow."]}, "run_times": {"this_property": ["Our DFT code, r²SCAN single point, 145 runs (spin-polarised): from 21 s (20 atoms, 96 k-points) to 3.4 min (40 atoms, 48 k-points) on 16 vCPUs, summing to 4.2 h.", "Our DFT code, PBEsol+U single point, 4 runs (20 atoms, spin-polarised): from 23 s (24 k-points, light settings) to 35 s (36 k-points) on 4 vCPUs (Intel Xeon), summing to 1.9 min.", "Our DFT code, PBEsol+U single point (20 atoms, 140 k-points, spin-polarised): 37 s on 16 vCPUs (Intel Xeon).", "Our DFT code, PBEsol+U search for the lowest filling of the orbitals, 2 runs (20 atoms, 12 k-points, spin-polarised, light settings): 22 s to 2.9 min each on 4 vCPUs (Intel Xeon).", "Our DFT code, PBEsol+U relaxation (20 atoms, 36 k-points, spin-polarised, 6 steps): 15 s on 16 vCPUs (Intel Xeon).", "Our DFT code, PBEsol+U single point with band energies, 3 runs (20 atoms, 140 k-points, spin-polarised): from 20 s (bands at 10 k-points) to 32 s (bands at 41 k-points) on 16 vCPUs (Intel Xeon), summing to 79 s.", "Our DFT code, PBEsol+U DFPT permittivity and Born charges with their ground state (20 atoms, 48 k-points, further k-points of its own for the field's response, spin-polarised): 39 s on 16 vCPUs (AMD EPYC).", "phonopy, phonon spectrum and thermal properties from given force constants (20 atoms): 7 s on 4 vCPUs (AMD EPYC).", "phonopy, phonon density of states from given force constants (20 atoms): 4 s on 4 vCPUs (AMD EPYC).", "phonopy, phonon dispersion from given force constants (20 atoms): 2 s on 4 vCPUs (AMD EPYC).", "Together these used 69 vCPU-hours."]}}